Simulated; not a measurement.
{"series": "Ge adatoms on faces of Fe", "what_changes": "the face", "about": "These values are gathered from the members' own records, and the series may have further members that aren't given here. A pair of members is compared in the methods that have both. The methods disagree on it if two put it in opposite orders, each by more than any stated margin, and it's otherwise too close to tell if one is within that margin. Signs are counted likewise. A percentage is null where the mean size is within the margin. Agreement between methods doesn't show that they're right.", "quantities": [{"quantity": "barrier for hopping, in the easiest direction, in eV", "methods_and_checks": ["Plane-wave PAW in the DFT code. Sites and paths were searched on a learned potential that was corrected to each member's first method, and were converged in every semilocal one, while any hybrid's values are single points. A barrier for hopping is the highest saddle on the lowest route that was found from the adatom's lowest site to a copy of it, less that site's energy. On flat faces, mostly of metals, r²SCAN+rVV10's barriers have a median error of 26% against 87 measurements, which misses our mark of 20%."], "members": [{"member": "Fe(100)", "RPBE": 0.906, "r²SCAN+rVV10": 1.268}, {"member": "Fe(110)", "RPBE": 0.27, "r²SCAN+rVV10": 0.317}], "agreement": {"margin": 0.02, "r²SCAN+rVV10 against RPBE": {"on_each_member's_sign": {"agree": 2, "disagree": 0}, "on_each_pair's_order": {"agree": 1, "disagree": 0}, "mean_difference": 0.204, "mean_absolute_difference_as_percent_of_the_mean_size": 34.8, "mean_absolute_difference_in_changes_between_members_as_percent_of_their_mean_size": 49.5}}}, {"quantity": "adsorption energy, in eV", "methods_and_checks": ["Plane-wave PAW in the DFT code. Sites and paths were searched on a learned potential that was corrected to each member's first method, and were converged in every semilocal one, while any hybrid's values are single points. An adsorption energy is from the clean slab and the free atom, and is negative where the atom binds. Against 26 measured adsorption energies of metal atoms, nearly all on metals, r²SCAN+rVV10's median error is 26% (0.53 eV; always guessing the measured median gives 15%), and it binds too strongly in 21. That misses our mark of 10%."], "members": [{"member": "Fe(100)", "RPBE": -4.448, "r²SCAN+rVV10": -5.22}, {"member": "Fe(110)", "RPBE": -4.261, "r²SCAN+rVV10": -4.989}], "agreement": {"margin": 0.02, "r²SCAN+rVV10 against RPBE": {"on_each_member's_sign": {"agree": 2, "disagree": 0}, "on_each_pair's_order": {"agree": 1, "disagree": 0}, "mean_difference": -0.75, "mean_absolute_difference_as_percent_of_the_mean_size": 17.2, "mean_absolute_difference_in_changes_between_members_as_percent_of_their_mean_size": 23.5}}}]}